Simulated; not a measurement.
{"formula": "Sr8GaAl2", "space_group": "C2/m", "property": "orbital make-up of the electronic states", "method": {"name": "r²SCAN, with Löwdin's projections of the states", "program": "our DFT code", "known_error": "In our tests on 61 crystals, our DFT code and VASP agreed within 0.05 eV on a centre and 1 point on a share nine times in ten, but another choice of orbitals often changes a share by 10 to 60% of itself, and typically moves a centre by 0.1 eV, or by 0.3 for an early metal's d and 0.7 for a metal's p."}, "notes": ["Our DFT code projects the states on free atoms' orbitals, made orthogonal by Löwdin's method, and our own script averages over energy, so counts and shares are approximate."], "caution": "The crystal's structure or ground state is in some doubt; see the notes after the results.", "structure": {"cell": {"a": 20.214, "b": 5.733, "c": 7.932, "beta": 109.2}, "sites": [["Sr", "4i", 0.0965, 0, 0.4373], ["Sr", "4i", 0.1637, 0, 0.958], ["Sr", "4i", 0.2939, 0, 0.6937], ["Sr", "4i", 0.472, 0, 0.2064], ["Ga", "2a", 0, 0, 0], ["Al", "4i", 0.3191, 0, 0.3002]], "relaxed_in": "r²SCAN", "starting_structure": "a calculated one from the Alexandria database"}, "values": {"filled_shells": null, "shares_at_the_fermi_level_percent": null}, "ground_state": {"method": "r²SCAN", "program": "our DFT code", "energy_above_hull_meV_per_atom": 23, "magnetic_order": "ferromagnetic", "kind_of_order_is_decided_in_this_method": false}, "notes_on_the_results": {"notes": ["A run for this analysis departs from the ground state's: a moment differs by 0.98 μB. So one of the two isn't converged, or they are in different states. For that reason its figures, which follow, don't count as the crystal's values. Filled states per atom, of the shells that this analysis covers, with their centre, and in brackets their mean energies around the 10% and the 90% mark: Ga 4s, 1.7 electrons at −5.70 eV (−5.92 to −3.83); Ga 4p, 3.6 electrons at −1.00 eV (−2.08 to −0.42); Al 3p, 3.7 electrons at −0.96 eV (−2.08 to −0.41). Energies are from the Fermi level, and states are counted down to −17 eV. A shell may have gaps between its marks, and a little weight in a distant band can pull either one far out.", "A run for this analysis departs from the ground state's: a moment differs by 0.98 μB. So one of the two isn't converged, or they are in different states. For that reason its figures, which follow, don't count as the crystal's values. States at the Fermi level, per eV and per atom of each element: Sr 4d 0.289, Ga 4s 0.011, Ga 4p 0.117 and Al 3p 0.187. So the states there are 69% Sr 4d, 3% Ga 4p, 11% Al 3p and 16% in other orbitals. The d shell of Sr is wide enough to take in part of its neighbours' states, so its share can be too high. All the states, of both spins, per eV and atom: 0.306 at the Fermi level. Below it they average 0.297 over 0.3 eV and 0.780 over 1.5 eV, and above it 0.728 and 0.952. Averaged over about 0.1 eV, the curve that gives those means has 0.597 at its own Fermi level, so the figures at the Fermi level depend much on how the states are smeared and sampled. Within 1.5 eV of the Fermi level, and averaged over about 0.1 eV, that density is highest (1.64) at −0.50 eV, and stays above half of that from −0.88 to −0.38 eV. It is lowest (0.22) at −0.20 eV.", "The remaining notes are on the crystal's structure and ground state.", "The magnetic order is undecided, since the lowest states are too close to rank with confidence. DFT often gives a metal weak moments that the real one lacks, so this one's may not be real."]}, "run_times": {"this_property": ["Our DFT code, r²SCAN single point with density of states, 8 runs (11 atoms, 1,296-point k-mesh for the density of states, spin-polarised): from 4.9 min (245 k-points) to 17 min (700 k-points) on 16 vCPUs, summing to 75 min.", "Of these, the runs added for the analysis of the shells (methods run: r²SCAN) used 9.9 vCPU-hours.", "Of these, the runs added for the analysis of the Fermi level (methods run: r²SCAN) used 10 vCPU-hours.", "A calculation may also rest on runs that weren't added for it."]}}